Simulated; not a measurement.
{"formula": "Sr3La", "space_group": "P6_3/mmc", "property": "magnetic moments under pressure", "method": {"name": "r²SCAN, from cells of slightly less and more volume with the shape and atoms relaxed, at 0 K", "program": "dft", "known_error": "In our tests of r²SCAN on three strongly magnetic metals, the net moment's fall with pressure was within 12% of the measured one in two of them, but three times too small in YFe₂, and in 29 crystals whose d ln m/d ln V was 1 or more, another meta-GGA found no magnetic order in half, and typically differed by a factor of two in the rest."}, "notes": ["The remaining notes are on the crystal's structure and ground state.", "r²SCAN can give a metal moments that are too large, or that the real one lacks, and can choose the wrong order."], "caution": "Some of these results are doubtful; see the notes after them.", "structure": {"cell": {"a": 8.354, "c": 6.737}, "sites": [["Sr", "6h", 0.8299, 0.6598, 0.25], ["La", "2c", "1/3", "2/3", 0.25]], "relaxed_in": "r²SCAN", "starting_structure": "a guess, made by putting other elements into a known structure and scaling its cell"}, "values": {"log_moment_slope_with_log_volume": 0.1, "hydrostatic_bulk_modulus_GPa": 14.7}, "ground_state": {"method": "r²SCAN", "program": "dft", "energy_above_hull_meV_per_atom": 103, "magnetic_order": "ferromagnetic"}, "notes_on_the_results": {"notes": ["With 2% less and more volume (steps of 0.02 in ln V), and the shape and atoms relaxed, in the same magnetic order, the pressure changes by +0.30 and −0.29 GPa, which is a bulk modulus of 14.7 GPa. Each 1% of volume changes a by 0.33% and c by 0.34%.", "The integral of the spin density's size, which is 0.73 μB per atom, changes by −0.22% when squeezed and by +0.20% when stretched, so d ln m/d ln V is 0.10. The net moment changes by −0.020 and +0.020 μB per formula unit.", "Its elastic constants didn't settle whether the structure is mechanically stable, and these results are for it with its symmetry kept."]}, "run_times": {"this_property": ["r²SCAN relaxation in a fixed cell, 5 runs (8 atoms, 288 k-points, spin-polarised): from 19 s to 50 s (both of those: 2 steps) on 16 vCPUs, summing to 2.4 min."]}}